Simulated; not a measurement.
{"material": "amorphous SiO₂/largely crystalline HfO₂ with an oxide layer of Sn", "family": "dipole layers between amorphous silica and largely crystalline hafnia", "design": {"dopant": "Sn", "codopant": null, "share": 50}, "added_cations_1e14_per_cm2": {"Sn": 7.26}, "method": "Learned potentials made this structure. NEP89 quenched the two films, and PET-MAD relaxed them, and then, with every mass set to 25 u, melted the middle of the stack at 5000 K, held it at 3200 K for 4.5 ps, cooled it to 1400 K in 9 ps and then to 100 K, and relaxed it. r²SCAN at 500 eV (PAW, Γ point, dipole correction) then relaxed it for up to 12 steps, towards 0.12 eV/Å. Atoms tagged 0 stayed where the potentials put them, and those tagged 2 moved as one body. The undoped stacks' and crystalline oxides' values were calculated beforehand in the DFT code, with the same PAW files. A threshold shift is the vacuum step of a blank, which is the same stack with a layer of HfO₂, less this stack's.", "check_against_measurements": "This method missed its check: for six elements, differences between mean shifts were 0.32 V off, where 0.25 was allowed and predicting no change gives 0.44. That supports a large change's direction, and not its size. The other quantities are unchecked. No measured shift was compared for Sn.", "limits": "There is no silicon channel, gate metal or fixed charge, and the layer was put at the interface by hand. The potentials have no explicit long-range electrostatics. PET-MAD's energies favour large dipoles more than r²SCAN's do, so it probably exaggerates differences between layers. The slab's free faces can set its gap. The melt's height is fixed by an assumed volume for each oxide, which the added thickness mostly repeats.", "note": "This is one small glass. Its step scatters from glass to glass by 0.6 to 1.2 V, depending on the layer, so only the mean of many is a prediction. A state's shares are as the DFT code divides it among the atoms, and another division would give other shares.", "zero_of_the_shifts": "The blank only adds HfO₂ to HfO₂, which should shift nothing, yet its vacuum step lies 0.26 ± 0.05 V from that of the stack with no layer, for an unknown cause. So the zero of these shifts is unsure by about that much, and those from the blank were mostly more negative than the measured ones. This layer's mean shift is negative from the blank and positive from the stack with no layer, so the calculation doesn't show which way it moves a threshold.", "threshold_shift_of_all_cells_V": {"mean": -0.005, "standard_error": 0.066, "cells": 121, "mean_from_the_stack_with_no_layer": 0.246}, "r2SCAN": {"vacuum_step_hafnia_less_silica_eV": -1.43, "slab_gap_eV": 3.225, "highest_filled_state_shares": {"O": 0.95, "Si": 0.0, "Hf": 0.04, "Sn": 0.0}, "lowest_empty_state_shares": {"O": 0.59, "Si": 0.04, "Hf": 0.05, "Sn": 0.32}, "threshold_shift_V": 0.035, "largest_force_left_eV_per_angstrom": 0.11, "dopants": {"Sn": {"effective_coordination_number": 4.89, "oxygen_bond_angstrom": 2.012, "share_of_its_oxygens_on_Si": 0.36, "share_of_its_oxygens_on_Hf": 0.55}}, "Si_O_Si_bridges": 42, "oxygens_on_one_Si": 12, "O_O_bonds": 0}, "structure_from_the_learned_potentials": {"cell_angstrom": [10.5, 10.5, 29.0], "elements": "O O Si O Si O O O O O Si Si O O O O O O O Si O O Si O O O O O Si O O O O Si O Si O Si O O Si O O O Si O O O Si O Si Si Si Si Si O O O O O O O O O Si Si Si Si O Si O Si O O O Hf O O O O O O O Hf Hf O O O O O Hf Hf O O O O O O Hf Hf O O Hf O Hf O O Hf Hf O Hf Hf O O Hf O Hf O O Hf O O O O O O Hf O Hf O O Hf O O O Hf O Hf Hf O O Hf Hf O Sn Sn O O O O O O O Sn Sn O O Sn O Sn Sn O O O O O O Sn", "tags": "111011001000011111000100110010101011101010011011010000000011000001111111212212121112222111212211112111111221122112221222212122221122111211222112111111111111111111111111", "positions_angstrom": [[5.298, 5.202, 11.55], [10.16, 4.279, 9.249], [2.199, 0.553, 9.324], [2.556, 7.418, 8.527], [4.312, 2.072, 13.848], [0.047, 0.402, 11.845], [2.048, 0.667, 7.7], [3.734, 3.728, 5.766], [1.776, 9.525, 9.655], [0.396, 8.59, 7.482], [4.088, 7.032, 8.177], [5.14, 9.681, 6.648], [4.251, 5.845, 7.089], [1.95, 6.504, 14.897], [5.174, 10.276, 12.006], [7.585, 6.526, 10.846], [0.104, 7.484, 9.741], [3.064, 6.869, 12.026], [7.866, 5.01, 7.378], [4.957, 4.532, 6.451], [5.914, 10.472, 7.849], [8.192, 0.01, 9.146], [1.022, 4.642, 8.34], [4.654, 8.32, 7.387], [6.29, 1.477, 10.249], [6.325, 8.81, 9.903], [7.579, 8.41, 7.678], [7.849, 2.363, 8.117], [10.47, 1.75, 10.985], [9.134, 9.117, 5.606], [7.438, 2.415, 16.477], [1.551, 3.405, 7.428], [7.06, 4.206, 9.764], [1.189, 8.236, 8.831], [2.748, 1.731, 13.616], [0.46, 4.498, 10.687], [5.568, 7.663, 11.99], [7.139, 3.821, 8.197], [0.382, 8.256, 12.764], [9.204, 5.132, 5.234], [4.48, 6.613, 11.313], [6.347, 9.361, 5.572], [3.873, 10.435, 5.975], [1.836, 4.903, 9.77], [6.904, 8.036, 11.176], [7.524, 7.031, 5.491], [8.282, 8.774, 11.664], [1.008, 1.536, 9.769], [2.306, 0.413, 6.116], [3.63, 0.94, 10.096], [7.704, 5.474, 5.829], [7.001, 9.549, 8.672], [0.225, 5.644, 5.622], [2.143, 3.384, 5.886], [7.676, 8.526, 6.053], [5.615, 3.677, 7.668], [6.231, 4.824, 5.422], [2.024, 1.841, 5.383], [4.643, 6.713, 9.668], [8.921, 2.018, 10.57], [0.423, 7.21, 5.166], [0.58, 5.734, 7.216], [1.295, 9.807, 5.451], [1.266, 4.502, 5.058], [0.193, 8.676, 5.891], [5.128, 9.81, 13.593], [6.858, 5.007, 11.125], [7.786, 1.526, 9.55], [7.691, 4.327, 12.318], [7.712, 8.239, 14.734], [5.096, 0.742, 14.397], [4.937, 1.138, 11.115], [9.21, 6.885, 22.108], [2.188, 7.792, 18.221], [7.46, 9.638, 23.881], [5.713, 8.349, 23.502], [5.375, 2.857, 18.063], [2.214, 4.365, 21.918], [3.97, 8.26, 20.003], [3.964, 1.955, 23.94], [0.465, 3.014, 20.086], [6.42, 5.19, 18.0], [6.413, 8.981, 14.117], [9.216, 3.106, 23.506], [0.462, 0.521, 22.407], [5.718, 4.357, 21.921], [0.466, 1.955, 23.935], [9.427, 8.142, 18.104], [9.096, 0.428, 18.387], [7.401, 0.235, 20.269], [9.211, 8.35, 23.5], [9.202, 9.432, 19.767], [3.957, 9.639, 23.876], [7.461, 7.197, 23.928], [9.278, 4.434, 15.228], [0.403, 1.202, 16.653], [4.001, 0.245, 20.341], [7.498, 8.247, 19.739], [7.462, 5.766, 22.402], [9.414, 2.658, 16.01], [5.667, 0.317, 18.333], [3.969, 5.487, 19.905], [5.741, 9.339, 19.784], [0.452, 0.256, 20.261], [2.224, 9.314, 19.837], [3.959, 7.199, 23.928], [3.962, 4.394, 23.873], [2.158, 4.11, 19.758], [2.225, 4.955, 16.038], [0.457, 9.64, 23.872], [3.96, 5.768, 22.402], [7.589, 6.981, 18.068], [7.46, 2.943, 19.768], [7.466, 1.953, 23.942], [3.962, 0.521, 22.414], [0.464, 4.396, 23.869], [0.538, 1.512, 18.634], [5.716, 9.608, 21.923], [2.212, 6.887, 22.104], [5.716, 3.103, 23.508], [2.215, 1.635, 22.119], [9.97, 1.501, 14.324], [5.712, 6.881, 22.111], [0.465, 8.275, 20.11], [2.209, 9.611, 21.918], [9.214, 4.36, 21.918], [2.215, 3.107, 23.504], [5.715, 1.632, 22.126], [3.912, 1.533, 18.799], [3.841, 8.938, 13.963], [9.212, 1.636, 22.122], [7.463, 0.518, 22.415], [1.526, 5.264, 17.909], [0.519, 5.521, 20.261], [7.432, 5.436, 20.316], [2.211, 8.351, 23.497], [3.972, 3.002, 20.178], [5.806, 4.207, 19.766], [0.461, 5.77, 22.396], [7.466, 4.394, 23.876], [9.206, 9.61, 21.921], [7.37, 1.48, 18.413], [9.201, 4.199, 19.751], [0.462, 7.2, 23.924], [3.97, 6.853, 18.402], [1.438, 1.368, 14.978], [4.027, 5.338, 16.897], [8.829, 9.395, 14.83], [4.369, 3.185, 15.061], [7.522, 7.505, 16.151], [8.277, 7.076, 13.662], [2.304, 0.23, 18.41], [6.279, 5.136, 14.956], [7.966, 5.176, 14.051], [5.717, 4.004, 16.42], [4.788, 2.309, 12.276], [5.636, 7.864, 18.15], [2.225, 7.956, 13.579], [0.507, 3.161, 11.606], [0.379, 6.836, 18.654], [10.065, 10.069, 13.521], [1.337, 9.862, 14.47], [1.256, 3.35, 15.496], [10.352, 5.553, 11.752], [9.204, 5.642, 18.347], [2.292, 2.729, 18.263], [9.527, 2.948, 18.045], [9.69, 7.351, 11.446]]}, "structure_after_r2SCAN": {"cell_angstrom": [10.5, 10.5, 29.0], "elements": "O O Si O Si O O O O O Si Si O O O O O O O Si O O Si O O O O O Si O O O O Si O Si O Si O O Si O O O Si O O O Si O Si Si Si Si Si O O O O O O O O O Si Si Si Si O Si O Si O O O Hf O O O O O O O Hf Hf O O O O O Hf Hf O O O O O O Hf Hf O O Hf O Hf O O Hf Hf O Hf Hf O O Hf O Hf O O Hf O O O O O O Hf O Hf O O Hf O O O Hf O Hf Hf O O Hf Hf O Sn Sn O O O O O O O Sn Sn O O Sn O Sn Sn O O O O O O Sn", "tags": "111011001000011111000100110010101011101010011011010000000011000001111111212212121112222111212211112111111221122112221222212122221122111211222112111111111111111111111111", "positions_angstrom": [[5.355, 5.224, 11.547], [10.166, 4.26, 9.253], [2.224, 0.543, 9.314], [2.556, 7.418, 8.527], [4.356, 2.063, 13.72], [0.117, 0.319, 11.73], [2.048, 0.667, 7.7], [3.734, 3.728, 5.766], [1.78, 9.524, 9.653], [0.396, 8.59, 7.482], [4.088, 7.032, 8.177], [5.14, 9.681, 6.648], [4.251, 5.845, 7.089], [2.141, 6.418, 14.768], [5.199, 10.277, 11.999], [7.63, 6.534, 10.79], [0.115, 7.452, 9.723], [3.131, 6.92, 11.968], [7.866, 5.01, 7.378], [4.957, 4.532, 6.451], [5.914, 10.472, 7.849], [8.222, -0.007, 9.108], [1.022, 4.642, 8.34], [4.654, 8.32, 7.387], [6.333, 1.431, 10.209], [6.338, 8.828, 9.913], [7.579, 8.41, 7.678], [7.849, 2.363, 8.117], [10.506, 1.714, 10.95], [9.134, 9.117, 5.606], [7.588, 2.347, 16.194], [1.551, 3.405, 7.428], [7.046, 4.198, 9.748], [1.189, 8.236, 8.831], [2.839, 1.634, 13.371], [0.484, 4.456, 10.685], [5.649, 7.667, 11.99], [7.139, 3.821, 8.197], [0.456, 8.167, 12.708], [9.204, 5.132, 5.234], [4.554, 6.636, 11.29], [6.347, 9.361, 5.572], [3.873, 10.435, 5.975], [1.848, 4.884, 9.769], [6.968, 8.045, 11.152], [7.524, 7.031, 5.491], [8.35, 8.789, 11.611], [1.059, 1.56, 9.742], [2.306, 0.413, 6.116], [3.667, 0.912, 10.073], [7.704, 5.474, 5.829], [7.001, 9.549, 8.672], [0.225, 5.644, 5.622], [2.143, 3.384, 5.886], [7.676, 8.526, 6.053], [5.615, 3.677, 7.668], [6.231, 4.824, 5.422], [2.024, 1.841, 5.383], [4.69, 6.723, 9.649], [8.956, 1.987, 10.554], [0.423, 7.21, 5.166], [0.58, 5.734, 7.216], [1.295, 9.807, 5.451], [1.266, 4.502, 5.058], [0.193, 8.676, 5.891], [5.21, 9.814, 13.584], [6.9, 5.016, 11.091], [7.826, 1.504, 9.524], [7.797, 4.308, 12.209], [7.818, 8.185, 14.621], [5.138, 0.772, 14.368], [4.983, 1.117, 11.066], [9.403, 6.746, 21.805], [2.382, 7.653, 17.938], [7.654, 9.498, 23.578], [5.906, 8.21, 23.199], [5.545, 2.723, 17.791], [2.408, 4.226, 21.615], [4.15, 8.117, 19.721], [4.158, 1.816, 23.637], [0.664, 2.877, 19.789], [6.644, 5.017, 17.729], [6.555, 9.046, 14.071], [9.41, 2.967, 23.203], [0.655, 0.382, 22.104], [5.912, 4.218, 21.618], [0.659, 1.816, 23.632], [9.594, 7.962, 17.832], [9.279, 0.262, 18.091], [7.588, 0.114, 19.966], [9.404, 8.21, 23.197], [9.397, 9.28, 19.475], [4.151, 9.5, 23.573], [7.655, 7.058, 23.625], [9.441, 4.438, 15.08], [0.533, 1.109, 16.39], [4.188, 0.096, 20.031], [7.692, 8.121, 19.499], [7.655, 5.627, 22.098], [9.564, 2.616, 15.767], [5.868, 0.179, 18.035], [4.162, 5.352, 19.638], [5.927, 9.211, 19.496], [0.644, 0.106, 19.962], [2.406, 9.173, 19.541], [4.153, 7.06, 23.624], [4.155, 4.255, 23.57], [2.357, 3.969, 19.459], [2.491, 4.778, 15.746], [0.651, 9.501, 23.569], [4.154, 5.629, 22.098], [7.779, 6.802, 17.888], [7.631, 2.81, 19.499], [7.66, 1.814, 23.64], [4.156, 0.382, 22.111], [0.657, 4.257, 23.566], [0.73, 1.375, 18.359], [5.909, 9.468, 21.62], [2.406, 6.748, 21.801], [5.91, 2.964, 23.205], [2.408, 1.496, 21.816], [10.036, 1.424, 14.103], [5.905, 6.742, 21.808], [0.656, 8.122, 19.799], [2.403, 9.472, 21.615], [9.408, 4.221, 21.615], [2.408, 2.968, 23.201], [5.909, 1.493, 21.823], [4.098, 1.381, 18.497], [3.971, 8.889, 14.0], [9.406, 1.496, 21.819], [7.657, 0.379, 22.112], [1.752, 5.107, 17.613], [0.721, 5.382, 19.956], [7.622, 5.335, 19.994], [2.404, 8.212, 23.194], [4.156, 2.842, 19.885], [5.983, 4.057, 19.487], [0.655, 5.631, 22.093], [7.66, 4.254, 23.573], [9.4, 9.471, 21.618], [7.578, 1.343, 18.141], [9.386, 4.052, 19.469], [0.656, 7.061, 23.62], [4.156, 6.723, 18.136], [1.525, 1.312, 14.723], [4.249, 5.249, 16.684], [8.994, 9.269, 14.788], [4.299, 3.206, 14.922], [7.633, 7.294, 15.938], [8.348, 7.058, 13.478], [2.483, 0.085, 18.106], [6.356, 4.941, 14.648], [8.117, 5.158, 13.926], [5.883, 3.892, 16.188], [4.905, 2.327, 12.196], [5.84, 7.711, 17.924], [2.321, 7.959, 13.53], [0.537, 3.115, 11.604], [0.585, 6.676, 18.338], [10.118, 9.967, 13.39], [1.44, 9.802, 14.3], [1.33, 3.276, 15.226], [10.373, 5.502, 11.758], [9.42, 5.469, 18.05], [2.484, 2.586, 17.955], [9.648, 2.771, 17.811], [9.715, 7.294, 11.425]]}, "run_times": ["melt and quench of 2 cells with the learned potential PET-MAD, 64 runs (168 atoms): 2,210 to 6,397 s each on 4 vCPUs (AMD EPYC, Intel Xeon).", "r²SCAN relaxation, 126 runs (168 atoms): 108 to 1,826 s each on 16 vCPUs (AMD EPYC, Intel Xeon).", "HSE06 single point, 4 runs (168 atoms): 455 to 894 s each on 16 vCPUs (AMD EPYC, Intel Xeon)."]}